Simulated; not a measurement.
{"title": "Selective deposition: HfCl₄ [hafnium tetrachloride] on a layer of the inhibitor SiMe₃(NMe₂) [(dimethylamino)trimethylsilane] on amorphous Al₂O₃ with 7.2 F per nm²", "layer": {"each_molecule_binds_by": "SiMe₃(NMe₂) → SiMe₃(NMe₂)*", "molecules_in_the_full_cell": 1, "molecules_per_nm2": 0.9, "note": "The layer is taken as given here, whether or not it would form and last at a process's temperature."}, "notation": "A star marks what is bound to the surface, and an inhibitor's group is written as its formula in square brackets.", "series": [{"series": "Selective deposition: HfCl₄ [hafnium tetrachloride] on a layer of SiMe₃(NMe₂) [(dimethylamino)trimethylsilane] on each surface", "what_changes": "the surface"}, {"series": "Selective deposition: each precursor on a layer of SiMe₃(NMe₂) [(dimethylamino)trimethylsilane] on amorphous Al₂O₃ with 7.2 F per nm²", "what_changes": "the precursor"}, {"series": "Selective deposition: HfCl₄ [hafnium tetrachloride] on a layer of each inhibitor on amorphous Al₂O₃ with 7.2 F per nm²", "what_changes": "the inhibitor"}], "method": {"slab": "The slab was cut from a glass that the learned potential PET-MAD-S 1.6 quenched from the melt, and that r²SCAN+rVV10 relaxed to zero stress. Its lower part is held, and carries three split water molecules. That potential placed the water, and annealed the slab, and r²SCAN+rVV10 then chose among several forms. The top's F atoms took the places of the hydroxyls from four split water molecules. Learned potentials proposed the layer's packing. For this record DFT relaxed all but the 52 held atoms of the slab's 125 (Al₃₆SiC₅H₂₁NO₅₃F₈), in a periodic cell of 10.36 by 10.70 Å at 90° (1.11 nm²) that is 32.5 Å high.", "dft": "Plane-wave PAW DFT, with a cutoff of 570 eV (around which the plane waves fade out), the Γ point alone, Gaussian smearing of 0.01 eV and a dipole correction. Each gas is one molecule in a box, at the same cutoff. Structures were converged on r²SCAN+rVV10's own forces, to 0.05 eV/Å, or at worst 0.1, unless a doubt says otherwise, by our optimiser, in which a learned potential only chooses the next point. Each energy is then a single point with a search for lower electronic states, magnetic ones included. The values in HSE06-D3(BJ), optB88-vdW, rev-vdW-DF2 and ωB97M-V are such single points on r²SCAN+rVV10's structures, and not those methods' own minima or saddles.", "search": "The structures were proposed by the potential PET-MAD (PET-MAD-S 1.6, learned from r²SCAN without spin), with D3(BJ) added. For binding, the whole precursor was dropped on the layer from up to 32 starts, and the lowest were briefly annealed with the layer. A reaction's own start counts as bound too, unless the potential's way in to it has a hump that would hinder it. A lower start behind such a hump is noted, or listed as a reaction if it binds by over 1.8 eV. Each search's energies count from the lowest, in DFT, of a few forms of the layer alone, among them any lower one that it had itself made. These reactions were searched, unless a note says otherwise: the sort that is fastest on the clean face and up to two others, at the roomiest places that the layer leaves, and the likeliest of a few sorts of attack on the inhibitor. For each, the precursor was lowered into the layer from up to 32 starts, held with its bonds half made, and annealed. The lowest structures were climbed to saddles, or scanned along those bonds. Where the top was low, the precursor was also drawn back out by stages, to look for a higher point on its way in. DFT then converged the best path's top and its products, but didn't follow the path between them. A saddle has a negative curvature in DFT along the reacting bonds, and may have soft unstable motions besides. Where none was reached, the top is a structure that springs held, without the springs' energy, which can lie above or below the true saddle. Where the way in has a top too, the values are for the one whose free energy at 500 K is estimated to be higher, and each rate takes whichever is higher by its own method and temperature. A second learned potential also annealed some of the best structures, and its structure is used where DFT found that clearly lower. A lower pose or path, or another reaction altogether, may exist.", "states": "All of these are r²SCAN+rVV10's, unless a key names another method. An atom's number is its place in the cell, and a bonded neighbour is any atom within about 1.3 times the sum of the covalent radii, which at a saddle can be a mere contact. Energies count from the surface before the step, with any arriving gas far away. A slab's gap and edges are those of the whole thin slab at its k-points, surface states and underside included, so they aren't the material's own. The dipole is the whole cell's, and is positive where its positive end is on top. The room above a site is the mean distance to the inhibitors' nearest heavy atom from points 1.5, 3 and 4.5 Å above it, each counted up to 6 Å. Positions are those of the precursor and the atoms that hold it, with the vacuum along +z.", "rates": "Rates are by transition-state theory, from each named method's energies on r²SCAN+rVV10's structures, with a value for each temperature. The spread is the range of the methods' logarithms. rev-vdW-DF2 and optB88-vdW are close kin, so their agreement shows little. Gases are ideal, with their translation, rigid rotation, symmetry number and spin. Vibrations from the clean face are r²SCAN+rVV10's harmonic ones for the same sort of state without the inhibitor, so they leave out any entropy that crowding takes. Estimated vibrations come from a rule of ours, which turns a gas's rigid motions into soft vibrations and is fitted to calculated ones, so their prefactors are only typical ones. On 919 calculated states, most of them outside that fit, it misses the free energy's thermal part by 12% on average (about 13-fold in a rate at 280 °C), and by far more with bulky ligands, so it's shifted to match a like calculated state where there is one. Every site is taken to cover 0.2 nm², to match the calculated one, to ignore its neighbours and to trap each molecule that strikes it while it's empty. Desorption follows from that by detailed balance. “At once” marks a constant over kT/h, about 10¹³ s⁻¹, where this theory fails and no spread is given. A reaction's rate is how fast an unreacted site is converted for good, if that were its only reaction. A product can fall back until its by-product leaves, or until a further step uses it up, which is assumed to take a second. Only the time that a site spends unreacted is counted, so a rate can exceed that step's. The rate includes the wait for a molecule, so it can't exceed the collisions, and methods that all reach that limit may still differ on the barrier. Tunnelling, other conformers and a weakly bound molecule's free gliding are left out, so the spread isn't the whole error. These are single steps on an ideal face, and not rates of growth."}, "known_errors": ["This method's transition states missed our check against measurements: r²SCAN+rVV10 put 18 of 19, mostly of small molecules on silicon and metals, lower against the gas than experiments do, and was off by 0.38 eV on average (76% of their mean size, or 3.7 decades in a rate at 250 °C), and rev-vdW-DF2 by 0.30 eV (59%). A second check judged r²SCAN+rVV10's mean errors by pass marks that we fixed beforehand. Its measurements are mostly of small molecules, and its desorptions mostly of weakly bound ones, near 200 K. The 55 free-energy barriers to desorption from metals were 22% off, mostly too high, which passes, but is no better than guessing one value for all (rev-vdW-DF2 was 30% off, mostly too low, and misses). Without Au and Ag r²SCAN+rVV10's error is 32%, which would miss. The 31 on bare oxides and graphite were 18% off, which passes (rev-vdW-DF2 was 29% off, and misses). The 20 prefactors of desorption were 1.5 decades off, mostly too high, which only just passes, but is no better than guessing one value for all. The 16 free-energy barriers to a first reaction on metals were 26% off, mostly too low, which misses (rev-vdW-DF2 was 26% off, mostly too low, and misses). The 14 free-energy barriers to a layer's decomposition on metals were 51% off, mostly too high, which misses, and is no better than guessing one value for all (rev-vdW-DF2 was 50% off, and misses). The worst was four times too high, in a perfect layer that left its fragments no free site, and 3 more layers gave no value. The 10 chances that a precursor reacts at a collision were 4.2 decades off, too high in 8, which misses, and is no better than guessing one value for all (rev-vdW-DF2 was 4.0 decades off, too high in 8, and misses). About half of those references are our estimates from the dose that saturates a face, whereas the calculation is for its best site. The 12 chances that H₂ or CH₄ reacts at a collision with a metal were 1.6 decades off, too high in 12, which passes (rev-vdW-DF2 was 1.0 decades off, too high in 10, and passes). The 43 full layers' densities were 27% off, which misses. On metals the outcome was right for 42 of 43 molecules that react on heating, and 18 of 27 that leave whole, which misses. Another 5 of its slowest cases hadn't ended. No rate was checked for a precursor of Mo, Ru or Hf, on a native oxide, or for any precursor on a layer.", "The layer is one packing in a small periodic cell, on an ideal slab, and a missing molecule repeats in every cell. A real layer has a range of gaps, and boundaries and dirt, and can spread aside to make room. A co-reactant can also change it, as by hydrolysing a silane's remaining ligands. So these numbers don't say whether a real film grows. No barrier in a layer has been checked against a measurement.", "Forty cases on layers were searched again, from another seed and with twice the effort. In r²SCAN+rVV10, 76 bound states moved by 0.06 eV on average (5% of the binding), and three were lower by 0.2 to 0.9 eV. 126 reactions' tops moved by 0.15 eV (13% of their mean distance from the gas's level): 12 were lower by 0.2 to 1.3 eV, and 14 higher by 0.2 to 1.0. So the fastest rate at 250 °C moved over a hundredfold on 17 of 75 faces. Both searches share their potentials and their rules for sites, and can miss the same path.", "Outside the rates, energies are electronic ones, extrapolated to no smearing, with no zero-point, thermal or entropy terms and no spin–orbit coupling. They hold for this slab and coverage, and the slab's size wasn't varied for this case.", "These are calculated steps on ideal slabs, and no forecast of whether or where a film grows, even where the methods agree. A rule that we built on such steps called 22 of 50 published cases of selective deposition rightly (44%), where always saying “no selectivity” gets 25.", "The fluorinated Al₂O₃ slab isn't in its lowest form. The values here count from the slab as it was prepared, unless they say otherwise."], "doubts": ["This is one patch of 1.1 nm² of one glass, whose sites differ from each other and from other patches'."], "on_the_full_layer": {"the_layer_alone": {"room_above_the_roomiest_site_Å": 5.3, "gap_eV": {"r²SCAN+rVV10": 4.61, "HSE06-D3(BJ)": 5.66}, "band_edges_from_the_vacuum_eV": {"r²SCAN+rVV10": {"highest_filled": -7.12, "lowest_empty": -2.51}, "HSE06-D3(BJ)": {"highest_filled": -8.0, "lowest_empty": -2.34}}, "dipole_e_Å": -0.51}, "binding": {"value": {"quantity": "adsorption energy of the whole precursor, which is negative where it binds", "eV": {"r²SCAN+rVV10": -1.43, "HSE06-D3(BJ)": -1.5, "optB88-vdW": -1.41, "rev-vdW-DF2": -1.14, "ωB97M-V": -1.54}, "agreement": "The slab's 5 methods with dispersion agree on the sign, and span 0.40 eV, or 28% of r²SCAN+rVV10's value."}, "held_by": "bonding of its Hf to the face's F", "shortest_distances_Å": {"its Hf to the face's F": 2.26}, "height_of_its_Hf_above_the_undisturbed_layer's_highest_heavy_atom_Å": -1.3, "bader_charge_of_the_bound_molecule_e": -0.05, "changes_among_the_surface's_own_bonds": "Al84–F100 parted"}, "reactions": [{"sort": "a swap of its Cl for the face's F", "equation": "F* + HfCl₄ → Cl* + HfFCl₃"}, {"sort": "scission of its Hf–Cl bond", "equation": "HfCl₄ → HfCl₃* + Cl*"}, {"sort": "an attack at the N that anchors the whole inhibitor, which it carries off", "equation": "[C₅H₁₅NSi]* + HfCl₄ → [C₅H₁₅NSi]·HfCl₄"}], "rates": {"celsius": [150, 250, 350], "gas_pressure_Pa": 10, "log10_collisions_with_a_site_per_second": [4.2, 4.1, 4.1], "the_whole_molecule": {"vibrations": "estimated", "entropy_of_adsorption_J_per_mol_K_at_250_C_and_1_bar": -186, "desorption": {"log10_prefactor_per_second_at_250_C": 17.6, "arrhenius_activation_energy_eV_at_250_C": {"r²SCAN+rVV10": 1.36, "rev-vdW-DF2": 1.08, "optB88-vdW": 1.35, "HSE06-D3(BJ)": 1.43, "ωB97M-V": 1.47}, "log10_rate_constant_per_second": {"r²SCAN+rVV10": [1.3, 4.5, 6.6], "rev-vdW-DF2": [4.8, 7.2, 8.9], "optB88-vdW": [1.5, 4.6, 6.7], "HSE06-D3(BJ)": [0.5, 3.8, 6.0], "ωB97M-V": [0.0, 3.4, 5.7], "spread": [4.8, 3.8, 3.2]}}, "log10_share_of_sites_taken_if_it_did_not_react": {"r²SCAN+rVV10": [0.0, -0.5, -2.5], "rev-vdW-DF2": [-0.7, -3.1, -4.8], "optB88-vdW": [0.0, -0.6, -2.6], "HSE06-D3(BJ)": [0.0, -0.2, -2.0], "ωB97M-V": [0.0, -0.1, -1.6], "spread": [0.7, 3.0, 3.2]}}, "reactions": [{"equation": "F* + HfCl₄ → Cl* + HfFCl₃"}, {"equation": "HfCl₄ → HfCl₃* + Cl*"}, {"equation": "[C₅H₁₅NSi]* + HfCl₄ → [C₅H₁₅NSi]·HfCl₄, where the inhibitor's group is in square brackets", "vibrations": "estimated", "over_its_transition_state_from_the_bound_molecule": {"log10_prefactor_per_second_at_250_C": 13.1, "log10_rate_constant_per_second": {"r²SCAN+rVV10": [-18.1, -12.2, -8.1], "rev-vdW-DF2": [-14.7, -9.4, -5.8], "optB88-vdW": [-17.3, -11.5, -7.6], "HSE06-D3(BJ)": [-16.9, -11.2, -7.3], "ωB97M-V": [-19.6, -13.4, -9.1], "spread": [4.9, 4.0, 3.3]}}, "log10_rate_per_site_per_second_if_it_were_the_only_reaction": {"r²SCAN+rVV10": [-18.1, -12.7, -10.6], "rev-vdW-DF2": [-15.4, -12.5, -10.6], "optB88-vdW": [-17.3, -12.1, -10.2], "HSE06-D3(BJ)": [-16.9, -11.3, -9.2], "ωB97M-V": [-19.6, -13.5, -10.7], "spread": [4.2, 2.2, 1.5]}}]}}, "run_times": ["annealing of the layer with the learned potential PET-MAD and D3(BJ) (125 atoms): 453 s on 16 vCPUs (AMD EPYC).", "search for the precursor's poses on the layer with the learned potential PET-MAD and D3(BJ) (130 atoms): 639 s on 16 vCPUs (AMD EPYC).", "search for the precursor's reaction in the layer with the learned potential PET-MAD and D3(BJ), 3 runs (130 atoms): 2,117 to 3,878 s each on 16 vCPUs (AMD EPYC).", "r²SCAN+rVV10 relaxation of a molecule in the DFT code, with the learned potential PET-MAD choosing the steps, 2 runs (5 atoms): 20 to 39 s each on 8 vCPUs (AMD EPYC).", "r²SCAN+rVV10 single point of a molecule in the DFT code, with a search for lower electronic states, 2 runs (5 atoms): 30 to 42 s each on 8 vCPUs (AMD EPYC).", "r²SCAN+rVV10 relaxation, with the learned potential PET-MAD choosing the steps, 10 runs (103 to 130 atoms): 43 to 280 s each on 16 vCPUs (AMD EPYC, Intel Xeon).", "anneals by molecular dynamics, and relaxations with a learned potential, and not DFT, 5 runs (130 atoms): 124 to 209 s each on one shared H100.", "r²SCAN+rVV10 single point, with a search for lower electronic states, 10 runs (103 to 130 atoms): 81 to 443 s each on 16 vCPUs (AMD EPYC, Intel Xeon).", "r²SCAN+rVV10 search for a saddle in the DFT code, with the learned potential PET-MAD choosing the steps, 4 runs (130 atoms): 148 to 915 s each on 16 vCPUs (AMD EPYC, Intel Xeon).", "r²SCAN+rVV10 relaxation of a molecule in the DFT code, with the learned potential PET-MAD choosing the steps (27 atoms): 57 s on 16 vCPUs (AMD EPYC).", "r²SCAN+rVV10 single point of a molecule in the DFT code, with a search for lower electronic states (27 atoms): 117 s on 16 vCPUs (Intel Xeon).", "rev-vdW-DF2 single point, with a search for lower electronic states (125 atoms): 142 s on 16 vCPUs (Intel Xeon).", "optB88-vdW single point, with a search for lower electronic states (125 atoms): 85 s on 16 vCPUs (Intel Xeon).", "HSE06-D3(BJ) single point, with a search for lower electronic states (125 atoms): 150 s on 16 vCPUs (AMD EPYC).", "ωB97M-V single point, with a search for lower electronic states (125 atoms): 973 s on 16 vCPUs (Intel Xeon).", "rev-vdW-DF2 single point of a molecule in the DFT code, with a search for lower electronic states, 2 runs (5 atoms): 22 to 55 s each on 8 vCPUs (AMD EPYC, Intel Xeon).", "optB88-vdW single point of a molecule in the DFT code, with a search for lower electronic states, 2 runs (5 atoms): 22 to 61 s each on 8 vCPUs (AMD EPYC, Intel Xeon).", "HSE06-D3(BJ) single point of a molecule in the DFT code, with a search for lower electronic states, 2 runs (5 atoms): 28 to 54 s each on 8 vCPUs (AMD EPYC, Intel Xeon).", "ωB97M-V single point of a molecule in the DFT code, with a search for lower electronic states, 2 runs (5 atoms): 62 to 119 s each on 8 vCPUs (AMD EPYC, Intel Xeon).", "rev-vdW-DF2 single point of a molecule in the DFT code, with a search for lower electronic states (27 atoms): 29 s on 16 vCPUs (AMD EPYC).", "optB88-vdW single point of a molecule in the DFT code, with a search for lower electronic states (27 atoms): 79 s on 16 vCPUs (Intel Xeon).", "HSE06-D3(BJ) single point of a molecule in the DFT code, with a search for lower electronic states (27 atoms): 63 s on 16 vCPUs (AMD EPYC).", "ωB97M-V single point of a molecule in the DFT code, with a search for lower electronic states (27 atoms): 420 s on 16 vCPUs (Intel Xeon).", "rev-vdW-DF2 single points on 9 structures in the DFT code, with a search for lower electronic states (130 atoms): 715 s on 16 vCPUs (Intel Xeon).", "optB88-vdW single points on 9 structures in the DFT code, with a search for lower electronic states (130 atoms): 1,048 s on 16 vCPUs (Intel Xeon).", "HSE06-D3(BJ) single points on 9 structures in the DFT code, with a search for lower electronic states (130 atoms): 2,564 s on 16 vCPUs (Intel Xeon).", "a run of the DFT code that needed more memory (130 atoms): 2,736 s on 16 vCPUs (Intel Xeon).", "ωB97M-V single points on 9 structures in the DFT code, with a search for lower electronic states (130 atoms): 9,707 s on 32 vCPUs (Intel Xeon)."]}